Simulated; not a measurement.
{"formula": "Ba3In4", "space_group": "Immm", "property": "relaxed structure and formation energy", "method": {"name": "r²SCAN", "program": "dft", "known_error": "On alloys and other crystals with few anions or none in our tests, it missed measured formation enthalpies by 0.05 eV per atom and volumes by 1.5% on average. Its competing phases and elements may have used any of our builds. Put on one zero, their energies agreed within 0.13 meV per atom in nine of ten, but about one magnetic run in fifty ended in another state."}, "notes": ["The hull is built from a list of measured and predicted phases of these elements, in the same method. Most of those were relaxed by a learned potential and then loosely by DFT, which in a few left the potential's cell as it was.", "A label such as Ba1 counts that element's sites, in the structure's order.", "The formation energy is relative to bcc Ba and tetragonal In.", "Our list of phases has no other structure of this formula, so none was compared."], "caution": "Some of these results are doubtful; see the notes after them.", "values": {"formation_energy_eV_per_atom": -0.583, "energy_above_hull_meV_per_atom": 29, "cohesive_energy_eV_per_atom": 2.83, "band_gap_eV": 0.0, "states_at_fermi_level_per_eV_per_atom": 0.13, "unenhanced_sommerfeld_coefficient_mJ_per_K2_per_mol_of_atoms": 0.31, "density_g_per_cm3": 5.26, "volume_Å3_per_atom": 39.31, "magnetic_order": "antiferromagnetic", "kind_of_order_is_decided_in_this_method": false, "net_moment_μB_per_formula_unit": 0.0, "dimensions_of_bonding": 3, "is_polar": false, "nearest_neighbours_Å": {"In–In": 2.87, "Ba–In": 3.64}, "neighbours": {"Ba1": "12 In (8 at 3.80 and 4 at 3.95 Å)", "Ba2": "7 In (2 at 3.64, 4 at 3.66 and 1 at 3.97 Å) and 4 Ba at 4.58 Å", "In1": "3 In (1 at 2.87 and 2 at 2.97 Å) and 6 Ba (2 at 3.64 and 4 at 3.80 Å)", "In2": "2 In at 2.97 Å (113° apart) and 7 Ba (4 at 3.66, 2 at 3.95 and 1 at 3.97 Å)"}, "lowest_mixture_of_other_formulas": [{"formula": "BaIn", "space_group": "Cmcm", "share_of_atoms": 0.571, "formation_energy_eV_per_atom": -0.579, "structure_is_from": "the Materials Project"}, {"formula": "BaIn2", "space_group": "Imma", "share_of_atoms": 0.429, "formation_energy_eV_per_atom": -0.655, "structure_is_from": "the Materials Project"}], "energy_above_that_mixture_meV_per_atom": 29}, "structure": {"cell": {"a": 4.974, "b": 4.969, "c": 22.271}, "sites": [["Ba", "2a", 0, 0, 0], ["Ba", "4j", 0.5, 0, 0.316], ["In", "4i", 0, 0, 0.4355], ["In", "4j", 0.5, 0, 0.1377]], "relaxed_in": "r²SCAN", "before_relaxation": {"source": "a calculated one from the Alexandria database", "space_group": "Immm", "cell": {"a": 4.629, "b": 5.133, "c": 22.815}, "sites": [["Ba", "2a", 0, 0, 0], ["Ba", "4j", 0.5, 0, 0.3124], ["In", "4i", 0, 0, 0.4354], ["In", "4j", 0.5, 0, 0.1374]]}}, "notes_on_the_results": {"notes": ["DFT reaches this structure both by itself and after a learned potential has taken the relaxation's first steps. No distortion of lower symmetry was looked for, except any that an order of spins or orbitals brings, so the crystal may be unstable against one.", "The states at the Fermi level are averaged over about 0.1 eV. Its bands overlap so little that this average may be what gives it most of them, so they and the Sommerfeld coefficient are only rough.", "Its moments are too faint for the states to be ranked, so the kind of order isn't decided.", "The relaxed crystal is itself among the listed phases, one from Alexandria.", "Only some starts reach its moments, and DFT often gives such a metal moments that the real one lacks, so this one's may not be real.", "It has no gap, as the valence and conduction bands overlap, by at least 0.14 eV."]}, "run_times": {"relaxation_and_ground_state": ["The learned potential PET-MAD, first guess at the structure, which DFT may not use (7 atoms): 15 s on 4 vCPUs (AMD EPYC).", "r²SCAN single point, 14 runs (7 atoms): from 10 s (147 k-points, light settings) to 53 s (147 k-points, spin-polarised, light settings) on 4 vCPUs (AMD EPYC), summing to 5.0 min.", "r²SCAN single point, 11 runs (14 atoms, spin-polarised, light settings): from 9 s (64 k-points) to 47 s (98 k-points) on 16 vCPUs, summing to 3.2 min.", "r²SCAN relaxation, 6 runs: from 14 s (7 atoms, 144 k-points, 8 steps) to 30 s (14 atoms, 80 k-points, spin-polarised, 7 steps) on 16 vCPUs (AMD EPYC), summing to 2.1 min.", "r²SCAN relaxation (7 atoms, 64 k-points, 6 steps): 13 s on 4 vCPUs (AMD EPYC).", "r²SCAN single point with band energies, 3 runs (14 atoms, 200 k-points, spin-polarised): from 36 s (bands at 15 k-points) to 60 s (bands at 156 k-points) on 16 vCPUs (AMD EPYC), summing to 2.2 min.", "Together these used 2.4 vCPU-hours."]}}